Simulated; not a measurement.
{"formula": "Sn5GeCl12", "space_group": "C2/m", "property": "electric field gradients and quadrupole couplings", "method": {"name": "r²SCAN+rVV10", "program": "dft", "known_error": "In our tests on 74 crystals, 83 quadrupole couplings of various elements lay typically 10% from the measured ones, and within 25% four times in five, though small ones can be far off."}, "notes": ["The gradients are for atoms at rest. Vzz is the tensor's principal value of largest size. A coupling is the size of eQVzz/h, for the isotope's tabulated quadrupole moment Q (Stone, IAEA, INDC(NDS)-0833, 2021). A site's number counts its element's sites in the structure's order.", "Spin–orbit coupling is left out, which can move the gradients at and beside Sn. In our tests it moved some heavy elements' by next to nothing, and Bi's in Bi₂Se₃ by over half.", "The remaining notes are on the crystal's structure and ground state.", "The gap of a halide in r²SCAN+rVV10 is typically 25 to 35% too narrow, by our tests."], "caution": "Some of these results are doubtful; see the notes after them.", "structure": {"cell": {"a": 7.258, "b": 12.571, "c": 11.57, "beta": 102.08}, "sites": [["Sn", "2a", 0, 0, 0], ["Sn", "4g", 0, 0.3329, 0], ["Sn", "4h", 0, 0.1667, 0.5], ["Ge", "2d", 0, 0.5, 0.5], ["Cl", "4i", 0.2261, 0, 0.6257], ["Cl", "4i", 0.3797, 0, 0.1301], ["Cl", "8j", 0.2, 0.3423, 0.6264], ["Cl", "8j", 0.1231, 0.1651, 0.8646]], "relaxed_in": "r²SCAN+rVV10", "starting_structure": "a calculated one from the Alexandria database"}, "values": {"sites": {"Sn1": {"Vzz_1e21_V_per_m2": 3.41, "asymmetry": 0.09}, "Sn2": {"Vzz_1e21_V_per_m2": 3.45, "asymmetry": 0.06}, "Sn3": {"Vzz_1e21_V_per_m2": 4.77, "asymmetry": 0.01}, "Ge": {"Vzz_1e21_V_per_m2": 1.91, "asymmetry": 0.02, "isotope": "73Ge", "quadrupole_coupling_size_MHz": 9.03, "highest_NQR_line_MHz": 1.51}, "Cl1": {"Vzz_1e21_V_per_m2": -2.88, "asymmetry": 0.83, "Vzz_axis": "at 63° to its shortest bond (to Ge)", "isotope": "35Cl", "quadrupole_coupling_size_MHz": 5.69, "highest_NQR_line_MHz": 3.16}, "Cl2": {"Vzz_1e21_V_per_m2": -2.06, "asymmetry": 0.31, "Vzz_axis": "at 60° to its shortest bond (to Sn)", "isotope": "35Cl", "quadrupole_coupling_size_MHz": 4.06, "highest_NQR_line_MHz": 2.06}, "Cl3": {"Vzz_1e21_V_per_m2": -2.75, "asymmetry": 0.9, "Vzz_axis": "at 64° to its shortest bond (to Ge)", "isotope": "35Cl", "quadrupole_coupling_size_MHz": 5.43, "highest_NQR_line_MHz": 3.06}, "Cl4": {"Vzz_1e21_V_per_m2": -1.06, "asymmetry": 0.54, "Vzz_axis": "at 62° to its shortest bond (to Sn)", "isotope": "35Cl", "quadrupole_coupling_size_MHz": 2.1, "highest_NQR_line_MHz": 1.1}}}, "ground_state": {"method": "r²SCAN+rVV10", "program": "dft", "energy_above_hull_meV_per_atom": 101, "magnetic_order": "none"}, "notes_on_the_results": {"notes": ["By Löwdin's projections, Cl1's p orbital along the axis of Vzz holds 1.85 electrons, and the two across it 1.78 each on average; Cl2's p orbital along the axis of Vzz holds 1.84 electrons, and the two across it 1.78 each on average; Cl3's p orbital along the axis of Vzz holds 1.85 electrons, and the two across it 1.78 each on average. These counts move charge from anions to cations, so they compare only between sites with like neighbours, and to about 0.03 electron. In our tests an imbalance of under 0.2 electron followed the gradient poorly.", "Where the asymmetry is near 1, Vzz's sign and axis say little."]}, "run_times": {"this_property": ["r²SCAN+rVV10 single point with electric field gradients (18 atoms, 75 k-points): 23 s on 16 vCPUs (Intel Xeon).", "r²SCAN+rVV10 single point (18 atoms, 75 k-points): 20 s on 16 vCPUs (Intel Xeon).", "Together these used 11 vCPU-minutes."]}}